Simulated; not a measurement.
{"formula": "K3LiZn2F8", "space_group": "P-3m1", "property": "refractive index and optical absorption", "method": {"name": "r²SCAN by independent particles, moved to HSE06's gap, without excitons, local fields, phonons or spin–orbit coupling", "program": "dft", "known_error": "In our tests on 54 crystals with direct gaps over 1.2 eV, it missed the refractive index measured below the gap by 3% on average, while Abbe numbers were about a quarter too high, and absorption near the edge was often only half the measured."}, "notes": ["The onsets rest on HSE06's gap, which is too narrow in such halides, and leave out excitons, which lower a real edge and so take back part of that error. In our tests on five, that gap lay from 1.5 eV under the measured edge of absorption to 0.3 above it.", "The remaining notes are on the crystal's structure and ground state.", "The gap of a halide in r²SCAN is typically 25 to 35% too narrow, by our tests."], "values": {"refractive_index_at_long_wavelengths": 1.41, "electronic_permittivity": 2.0, "refractive_index_at_589_nm": 1.42, "refractive_index_at_589_nm_by_polarisation": {"across c": 1.41, "along c": 1.44}, "birefringence_at_long_wavelengths": 0.02, "birefringence_at_589_nm": 0.021, "abbe_number": 93, "onset_of_direct_absorption_at_1_per_μm_eV": 7.19, "onset_above_band_gap_eV": 0.04, "onset_of_direct_absorption_at_10_per_μm_eV": 8.45, "direct_absorption_at_589_nm_per_μm": 0, "efficiency_of_an_ideal_solar_cell_0.5_μm_thick_by_direct_absorption_percent": 0.0}, "structure": {"cell": {"a": 5.688, "c": 7.429}, "sites": [["K", "1a", 0, 0, 0], ["K", "2d", "1/3", "2/3", 0.3729], ["Li", "1b", 0, 0, 0.5], ["Zn", "2d", "1/3", "2/3", 0.7919], ["F", "2d", "1/3", "2/3", 0.0401], ["F", "6i", 0.1623, 0.8377, 0.6721]], "relaxed_in": "r²SCAN", "starting_structure": "a calculated one from the Alexandria database"}, "ground_state": {"method": "r²SCAN", "program": "dft", "energy_above_hull_meV_per_atom": 95, "magnetic_order": "none"}, "notes_on_the_results": {"notes": ["Every transition is moved up by 1.58 eV, which makes the least direct gap 7.16 eV, as in HSE06. That is also its band gap.", "The transition across r²SCAN's least direct gap, at Γ, is allowed: its Kane energy 2|p|²/m is 1.47 eV, as a mean over polarisations (2.2 across c and 0.00 along c). That is summed over the 4 transitions within about 0.03 eV of the lowest.", "Some polarisation reaches 1 per μm at 7.18 eV, and at 7.38 eV all of them do, a spread of 0.21 eV. By axis, it is first reached at 7.18 eV across c and 7.38 eV along c.", "Up to 14 eV, the mean ε₂, smoothed by 0.1 eV, has peaks of 1.0 at 9.5 eV and 2.1 at 13.1 eV."]}, "run_times": {"this_property": ["HSE06 single point with band energies (14 atoms, 36 k-points, bands at 4 k-points): 30 s on 16 vCPUs (Intel Xeon).", "r²SCAN single point with independent-particle optics (14 atoms, 100 k-points, 103 bands, k·p interpolation between the k-points): 49 s on 4 vCPUs (Intel Xeon).", "r²SCAN single point with independent-particle optics (14 atoms, 100 k-points, 1 k-point for the optics, 31 empty bands): 17 s on 4 vCPUs (Intel Xeon).", "Together these used 12 vCPU-minutes."]}}